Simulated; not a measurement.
{"formula": "Y3Zn3Sn2", "space_group": "Cmcm", "property": "orbital make-up of the electronic states", "method": {"name": "r²SCAN, with Löwdin's projections of the states", "program": "our DFT code", "known_error": "In our tests on 61 crystals, our DFT code and VASP agreed within 0.05 eV on a centre and 1 point on a share nine times in ten, but another choice of orbitals often changes a share by 10 to 60% of itself, and typically moves a centre by 0.1 eV, or by 0.3 for an early metal's d and 0.7 for a metal's p."}, "notes": ["Our DFT code projects the states on free atoms' orbitals, made orthogonal by Löwdin's method, and our own script averages over energy, so counts and shares are approximate.", "A shell's centre is the mean energy of the middle 80% of its filled states, over all its element's atoms, and its marks are the means around their 10% and 90% points. Its count includes its share of the bonds, so a formally empty shell has one too.", "In our tests against measurement (in arXiv:1505.05245 and arXiv:2007.11150), r²SCAN put the d states of Zn and Cd 1.6 to 3.2 eV too high.", "Energies are from the Fermi level, and states are counted down to −17 eV. A shell may have gaps between its marks, so its centre is a mean and needn't be a level. Weight in a distant band can pull a mark far out, and the centre too.", "Densities of states are of both spins, and are converged to about 5%, except beside narrow peaks and in dips. Those at the Fermi level are averaged over about 0.1 eV, so beside a steep edge they take in its tail.", "The rest of the states lies in shells that aren't named, such as most elements' outer s, or in no orbital, as between the atoms. Most metals' empty p shells aren't projected on, so their neighbours' counts and shares take in part of that weight.", "The d shell of Y is wide enough to take in part of the neighbours' states, so its weight in the filled states and at the Fermi level can be too high.", "These states are calculated without spin–orbit coupling, which would split Sn 5p."], "caution": "The crystal's structure or ground state is in some doubt; see the notes after the results.", "structure": {"cell": {"a": 4.386, "b": 11.027, "c": 15.106}, "sites": [["Y", "4c", 0, 0.1388, 0.25], ["Y", "8f", 0, 0.4217, 0.1125], ["Zn", "4c", 0, 0.8654, 0.25], ["Zn", "8f", 0, 0.1052, 0.0335], ["Sn", "8f", 0, 0.2905, 0.6051]], "relaxed_in": "r²SCAN", "starting_structure": "a guess, made by putting other elements into a known structure and scaling its cell"}, "values": {"filled_shells": {"Y 4d": {"electrons_per_atom": 2.3, "centre_eV": -1.92, "lower_mark_eV": -6.1, "upper_mark_eV": -0.3}, "Zn 3d": {"electrons_per_atom": 9.9, "centre_eV": -7.54, "lower_mark_eV": -8.0, "upper_mark_eV": -7.2}, "Sn 5s": {"electrons_per_atom": 1.5, "centre_eV": -7.9, "lower_mark_eV": -9.5, "upper_mark_eV": -3.8}, "Sn 5p": {"electrons_per_atom": 3.5, "centre_eV": -2.74, "lower_mark_eV": -5.9, "upper_mark_eV": -1.0}}, "states_at_the_fermi_level_per_eV_per_atom": 0.43, "mean_states_per_eV_per_atom_in_ranges_from_the_fermi_level": {"−1.5 to 0 eV": 0.54, "−0.3 to 0 eV": 0.44, "0 to 0.3 eV": 0.52, "0 to 1.5 eV": 0.48}, "shares_at_the_fermi_level_percent": {"Y 4d": 74, "Sn 5p": 9, "Zn 3d": 1, "Sn 5s": 1, "the rest": 16}, "states_at_the_fermi_level_per_eV_per_atom_of_its_element": {"Y 4d": 0.84, "Zn 3d": 0.011, "Sn 5s": 0.011, "Sn 5p": 0.15}}, "ground_state": {"method": "r²SCAN", "program": "our DFT code", "energy_above_hull_meV_per_atom": 77, "magnetic_order": "ferromagnetic", "kind_of_order_is_decided_in_this_method": false}, "notes_on_the_results": {"notes": ["Within 1.5 eV of the Fermi level the density of states, per eV and atom and averaged over about 0.1 eV, is highest (0.73) at −1.30 eV. Within 1.5 eV of the Fermi level it is lowest (0.41) at +1.45 eV.", "The remaining notes are on the crystal's structure and ground state.", "The crystal's relaxation moved far from the starting structure.", "The magnetic order is undecided, since the lowest states are too close to rank with confidence. DFT often gives a metal weak moments that the real one lacks, so this one's may not be real."]}, "run_times": {"this_property": ["Our DFT code, r²SCAN single point with density of states (16 atoms, 243 k-points, 1,280-point k-mesh for the density of states, spin-polarised): 2.1 min on 16 vCPUs (AMD EPYC)."]}}